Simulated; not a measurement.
{"formula": "MgMoTeO6", "space_group": "P2_12_12", "property": "point defect", "of": {"defect": "N on O's site", "site": ["O", "4c", 0.2346, 0.1733, 0.2068]}, "method": {"name": "DD-RSH-CAM supercell at one k-point, with the atoms held where r²SCAN+rVV10 left them after a search in PBEsol, and corrected for its size", "program": "VASP 6.6.1, with our DFT code for the band gap and the permittivities, and pydefect 0.10.1 for the correction", "known_error": "Four deep acceptors' levels were 0.4 to 1.2 eV deeper than measured."}, "notes": ["Charges from +3 to −1 were calculated, in a supercell of 72 atoms whose images lie 10.3 Å apart. There, at one mean-value k-point, away from Γ, VASP relaxed 18 defect structures with PBEsol, and then, with r²SCAN+rVV10, the best at each charge that the defect held. A relaxation stops, often at its first step in the second functional, once it is predicted to gain under 4 meV more in the first or 8 meV in the second, and that gain is counted. One that runs out of steps may have up to 50 meV left. The size correction (after Kumagai and Oba) uses a static permittivity of 6 to 21 by axis. Of three sites it is on the one that is lowest at a charge of −1, by 0.30 and 0.67 eV in PBEsol. Its other charges were started only there, and on another site its levels may differ.", "The remaining notes are on the crystal's structure and ground state.", "In a wide-gap oxide of Ti, V, Nb, Ta, Mo or W, the gap in r²SCAN+rVV10 is typically 0 to 15% below the measured edge of absorption, by our tests."], "caution": "Some of these results are doubtful; see the notes after them.", "structure": {"cell": {"a": 5.02, "b": 5.255, "c": 8.816}, "sites": [["Mg", "2a", 0, 0, 0.0317], ["Mo", "2b", 0, 0.5, 0.6889], ["Te", "2b", 0, 0.5, 0.2465], ["O", "4c", 0.1492, 0.2831, 0.5721], ["O", "4c", 0.2233, 0.671, 0.1065], ["O", "4c", 0.2346, 0.1733, 0.2068]], "relaxed_in": "r²SCAN+rVV10", "starting_structure": "a measured one from the Crystallography Open Database"}, "values": {"host_band_gap_eV": 5.24, "stable_charges": [3, 0, -1], "further_charges_may_be_stable": true, "transition_levels": [{"charges": "+3/0", "above_valence_band_eV": 1.94, "below_conduction_band_eV": 3.3}, {"charges": "0/-1", "above_valence_band_eV": 2.07, "below_conduction_band_eV": 3.17}]}, "ground_state": {"method": "r²SCAN+rVV10", "program": "our DFT code", "energy_above_hull_meV_per_atom": 11, "magnetic_order": "none"}, "notes_on_the_results": {"notes": ["VASP then ran DD-RSH-CAM on five of the defect's structures and on the perfect cell, with the atoms held. Those are the states that were stable in r²SCAN or might become so, and the hybrid hasn't tested any other charge. The valence-band top is the perfect cell's highest level, moved by r²SCAN's step from its k-point to the true top, and the gap of 5.2 eV is DD-RSH-CAM's by our DFT code. These values leave out spin–orbit coupling, which narrows the ground state's gap by 0.03 eV. DD-RSH-CAM's share of exact exchange falls from 100% at short range to 24% at long range, which is the inverse of the crystal's electronic permittivity, and is half way between at 0.4 Å. Where a band edge is made of d levels whose shell isn't full, DD-RSH-CAM's gap can be far too wide: by 1 to 3 eV in the monoxides from MnO to NiO (Liu et al., 2020, J. Phys.: Condens. Matter 32, 015502). In our tests it is 0.7 eV too wide in TiO₂, whose shell is empty, and in LiCoO₂, whose cobalt has no moment, it is 6.5 eV where HSE06 gives 4.2.", "As the Fermi level rises through the gap, the defect's charge goes from +3 to 0, then −1. (+3/0) lies 1.94 eV above the valence-band top and 3.30 eV below the conduction-band bottom. It takes more than one electron at once, but there the charge +2 lies 0.01 eV higher and +1 lies 0.01 eV higher, so near that a negative U isn't shown. (0/−1) lies 2.07 eV above the valence-band top and 3.17 eV below the conduction-band bottom.", "Counting from the valence-band top, the study from r²SCAN+rVV10's energies, in HSE06's gap of 4.2 eV, has (+3/+1) at 0.99 eV; (+1/0) at 1.24 eV; (0/−1) at 1.39 eV. That puts (+3/+1) 3.20 eV, (+1/0) 2.96 eV and (0/−1) 2.80 eV below HSE06's conduction-band bottom.", "At a charge of −1, it has 1 Mo at 1.83 Å, 1 Te at 1.99 Å and 1 Mg at 2.17 Å, where O had 1 Mo at 1.86 Å, 1 Te at 2.11 Å and 1 Mg at 2.14 Å. At a charge of 0, with one unpaired electron and 56% of the atoms' spin on one N, it has 1 Mo at 1.91 Å, 1 Te at 2.06 Å and 1 Mg at 2.22 Å, where O had 1 Mo at 1.86 Å, 1 Te at 2.11 Å and 1 Mg at 2.14 Å. At a charge of +3, with two unpaired electrons and 77% of the atoms' spin on one N and one O, it has 1 O at 1.24 Å, where O had 1 Mo at 1.86 Å, 1 Te at 2.11 Å and 1 Mg at 2.14 Å (of which 1 Mg is now 2.66 Å away, 1 Mo is now 2.07 Å away and 1 Te is now 2.51 Å away), and lies 0.4 Å off the site, and one O atom has moved 1.2 Å towards the defect's site.", "At a charge of +3, DD-RSH-CAM leaves a force of 1.5 eV/Å, net of any in the perfect cell, on an atom, so that state might gain up to some tenths of an eV by relaxing.", "At a charge of +3 at least one starting structure didn't settle, or rearranged the whole cell, and is left out.", "No charge more positive than +3 was calculated, though it may reach one, so a level may be missing. Each charge's spin was chosen at a k-point that splits degenerate levels, and in PBEsol unless another came close there, so a higher one may be the true one. Only the nearest neighbours are listed, so longer bonds may be left out."]}, "run_times": {"this_property": ["Our DFT code, r²SCAN DFPT permittivity and Born charges with their ground state (18 atoms, 48 k-points, further k-points of its own for the field's response): 19 s on 16 vCPUs (AMD EPYC).", "Our DFT code, RPA@r²SCAN dielectric matrix at one q-point with its ground state (18 atoms, 4 k-points, 970 empty bands, 150 eV screening cutoff): 47 s on 16 vCPUs (AMD EPYC).", "Our DFT code, DD-RSH-CAM single point (18 atoms, 24 k-points): 26 s on 16 vCPUs (AMD EPYC).", "Our DFT code, DD-RSH-CAM's screened stand-in single point with band energies (18 atoms, 24 k-points, bands at 6 k-points): 91 s on 16 vCPUs (AMD EPYC).", "Our DFT code, r²SCAN single point, 2 runs (18 atoms): 19 s (48 k-points) and 27 s (150 k-points) on 4 vCPUs (AMD EPYC).", "Our DFT code, r²SCAN single point with band energies (18 atoms, 48 k-points, bands at 72 k-points): 12 s on 16 vCPUs (AMD EPYC).", "Our DFT code, r²SCAN single point with band energies, 3 runs (18 atoms): from 19 s (48 k-points, bands at 27 k-points) to 22 s (72 k-points, bands at 4 k-points) on 4 vCPUs (AMD EPYC), summing to 63 s.", "Our DFT code, HSE06 single point with band energies (18 atoms, 24 k-points, bands at 6 k-points): 81 s on 16 vCPUs (AMD EPYC).", "Our DFT code, r²SCAN DFPT Γ-point phonons, permittivity and Born charges with their ground state (18 atoms, 48 k-points, further k-points of its own for the field's response): 58 s on 16 vCPUs (AMD EPYC).", "pydefect, finite-size charge corrections, 23 runs: 2 to 3 s each on 4 vCPUs, summing to 50 s.", "Its runs, timed or not, include those on the perfect crystal, and the semilocal search for the defect's structures."]}}